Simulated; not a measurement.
{"formula": "Sc3HfZr4N8", "space_group": "R-3m", "property": "electric field gradients and quadrupole couplings", "method": {"name": "r²SCAN", "program": "dft", "known_error": "In our tests on 74 crystals, 83 quadrupole couplings of various elements lay typically 10% from the measured ones, and within 25% four times in five, though small ones can be far off."}, "notes": ["The gradients are for atoms at rest. Vzz is the tensor's principal value of largest size. A coupling is the size of eQVzz/h, for the isotope's tabulated quadrupole moment Q (Stone, IAEA, INDC(NDS)-0833, 2021). A site's number counts its element's sites in the structure's order.", "Spin–orbit coupling is left out, which can move the gradients at and beside Hf. In our tests it moved some heavy elements' by next to nothing, and Bi's in Bi₂Se₃ by over half."], "caution": "Some of these results are doubtful; see the notes after them.", "values": {"sites": {"Sc": {"Vzz_1e21_V_per_m2": 0.24, "asymmetry": 0.11, "Vzz_axis": "along c", "isotope": "45Sc", "quadrupole_coupling_size_MHz": 1.25, "highest_NQR_line_MHz": 0.268}, "Hf": {"Vzz_1e21_V_per_m2": 1.59, "asymmetry": 0.0, "isotope": "177Hf", "quadrupole_coupling_size_MHz": 129, "highest_NQR_line_MHz": 27.7}, "Zr1": {"Vzz_1e21_V_per_m2": -0.75, "asymmetry": 0.0, "isotope": "91Zr", "quadrupole_coupling_size_MHz": 3.2, "highest_NQR_line_MHz": 0.961}, "Zr2": {"Vzz_1e21_V_per_m2": -0.94, "asymmetry": 0.57, "isotope": "91Zr", "quadrupole_coupling_size_MHz": 3.98, "highest_NQR_line_MHz": 1.13}, "N1": {"Vzz_1e21_V_per_m2": 0.02}, "N2": {"Vzz_1e21_V_per_m2": 0.05, "asymmetry": 0.14, "isotope": "14N", "quadrupole_coupling_size_MHz": 0.023, "highest_NQR_line_MHz": 0.018}}}, "structure": {"cell": {"a": 6.42, "c": 15.769}, "sites": [["Sc", "9d", 0.5, 0, 0.5], ["Hf", "3b", 0, 0, 0.5], ["Zr", "3a", 0, 0, 0], ["Zr", "9e", 0.5, 0, 0], ["N", "6c", 0, 0, 0.2498], ["N", "18h", 0.1655, 0.8345, 0.5818]], "relaxed_in": "r²SCAN", "starting_structure": "a calculated one from the Alexandria database"}, "ground_state": {"method": "r²SCAN", "program": "dft", "energy_above_hull_meV_per_atom": 10, "magnetic_order": "none"}, "notes_on_the_results": {"notes": ["At Sc, a coarser mesh of k-points changes the gradient by 10%.", "Among the atoms of Sc, Vzz lies along 3 different directions.", "At Hf, Zr1, Zr2, N1 and N2, a coarser mesh of k-points may change the gradient by up to a quarter, or by 0.04 × 10²¹ V/m² where it is small.", "At N1 the asymmetry comes out as 0.00, and 14N's coupling and highest NQR line as 0.0079 and 0.0059 MHz. Only Vzz is given as a value, and it shows only that the gradient is near zero, since in a metal so small a one may be mostly the k-mesh's noise."]}, "run_times": {"this_property": ["r²SCAN single point with electric field gradients, 2 runs (16 atoms): 9 s (8×8×8 k-mesh) and 11 s (1,024 k-points) on 16 vCPUs."]}}